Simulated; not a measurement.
{"formula": "Sn3GeO8", "space_group": "Immm", "property": "point defect", "of": {"defect": "interstitial Ge"}, "method": {"name": "HSE06 supercell at one k-point, with the atoms relaxed from where r²SCAN left them after a search in PBEsol, and corrected for its size, with r²SCAN's changes of energy in a larger supercell of 252 atoms", "program": "VASP 6.6.1, with our DFT code for the band gap and the permittivities, and pydefect 0.10.1 for the correction", "known_error": "This sort of defect wasn't checked systematically, but donors' levels deeper than 0.1 eV were 0.3 eV from measured ones on average, and anion vacancies' 0.5 eV; those tests had no larger supercell and no relaxation in the hybrid."}, "notes": ["Charges from +4 to 0 were calculated, in a supercell of 96 atoms whose images lie 11.2 Å apart. There, at one mean-value k-point, away from Γ, VASP relaxed 34 defect structures with PBEsol, and then, with r²SCAN, the best at each charge that the defect held. A relaxation stops, often at its first step in the second functional, once it is predicted to gain under 4 meV more in the first or 8 meV in the second, and that gain is counted. One that runs out of steps may have up to 50 meV left. The size correction (after Kumagai and Oba) uses a static permittivity of 10.2 to 13.8 by axis.", "Each charge's spin was chosen in PBEsol, at a k-point that splits degenerate levels, so a higher one may be the true one. Only its likeliest places were calculated, so a lower one may have been missed. Only the nearest neighbours are listed, so longer bonds may be left out.", "The remaining notes are on the crystal's structure and ground state.", "The gap of an oxide of Zn, Cd, In or tetravalent Sn in r²SCAN is often half the real one."], "caution": "Some of these results are doubtful; see the notes after them.", "values": {"host_band_gap_eV": 2.89, "stable_charges": [4, 2, 1, 0], "further_charges_may_be_stable": true, "transition_levels": [{"charges": "+4/+2", "above_valence_band_eV": 1.75, "below_conduction_band_eV": 1.14}, {"charges": "+2/+1", "above_valence_band_eV": 2.81, "below_conduction_band_eV": 0.08, "kind": "shallow donor"}, {"charges": "+1/0", "above_valence_band_eV": 2.87, "below_conduction_band_eV": 0.02, "kind": "shallow donor"}]}, "structure": {"cell": {"a": 6.239, "b": 6.609, "c": 6.627}, "sites": [["Sn", "2a", 0, 0, 0], ["Sn", "4f", 0.2494, 0.5, 0], ["Ge", "2b", 0, 0.5, 0.5], ["O", "4g", 0, 0.3028, 0], ["O", "4h", 0, 0.2028, 0.5], ["O", "8m", 0.2675, 0, 0.1874]], "relaxed_in": "r²SCAN", "starting_structure": "an ordered model of a disordered alloy, made by putting other elements into a structure from the Materials Project or the Crystallography Open Database and relaxing it with the learned potential PET-OMat"}, "ground_state": {"method": "r²SCAN", "program": "our DFT code", "energy_above_hull_meV_per_atom": 35, "magnetic_order": "none"}, "notes_on_the_results": {"notes": ["VASP then relaxed the perfect cell and six of the defect's structures in HSE06, on the same lattice. The perfect cell's atoms moved by up to 0.01 Å, which gained 0.01 eV, and the defect's structures were given the same moves beforehand. The valence-band top is the perfect cell's highest level, moved by r²SCAN's step from its k-point to the true top. The gap of 2.89 eV is HSE06's by our DFT code on r²SCAN's structure, plus the 0.02 eV by which relaxing widened it at the cell's k-point. These values leave out spin–orbit coupling, which hardly changes the ground state's gap.", "With r²SCAN, VASP also relaxed the states that are stable or nearly so in a larger supercell, of 252 atoms whose images lie 14.6 Å apart, and corrected them likewise. That changed their energies by −0.01 eV at +4, −0.16 eV at +3 and −0.18 eV at +2. HSE06 wasn't run in that cell, and its energies at those charges are given the same changes.", "As the Fermi level rises through the gap, the defect's charge goes from +4 to +2, then +1, then 0. (+4/+2) lies 1.75 eV above the valence-band top and 1.14 eV below the conduction-band bottom. It takes more than one electron at once (negative U), and there the charge +3 lies 0.21 eV higher. (+2/+1) is shallow: no deeper state of its electron was found, and a hydrogen-like model with a calculated band mass of 0.23 free-electron masses binds it by roughly 0.081 eV. (+1/0) is shallow: no deeper state of its electron was found, and a hydrogen-like model with a calculated band mass of 0.23 free-electron masses binds it by roughly 0.02 eV. No negative state was found to be stable in the gap.", "Counting from the valence-band top, the study from r²SCAN's energies, in HSE06's gap of 2.87 eV on r²SCAN's structure, has (+4/+2) at 1.76 eV; (+2/+1) shallow, about 0.081 eV from the conduction-band bottom by a hydrogen-like model; (+1/0) shallow, about 0.02 eV from the conduction-band bottom by a hydrogen-like model.", "At a charge of +2, it has 4 O at 1.80 to 2.02 Å, and one Ge atom has moved 1.1 Å away from it. At a charge of +4, it has 6 O at 1.81 to 1.95 Å.", "In HSE06 some of the charge is in a band at a charge of +1, so that state is left out.", "The defect's own relaxation in HSE06 gained 0.05 eV at +4, 0.03 eV at +3, 0.03 eV at +2 and 0.02 eV at 0.", "The following capture's numbers are only for information, and aren't settled, since one of its two states isn't counted as stable. At a charge of +2 the defect can capture a hole from the valence-band top, which frees 1.54 eV. The atoms then move, by 2.1 amu^½ Å in mass-weighted distance, and give 1.27 eV to phonons, so the emission peaks at 0.28 eV. Of that relaxation, 0.29 eV is the correction for the cell's size, mostly for the ions' polarisation beyond it. The motion and its forces are only those within the cell. By the forces that set off that motion, the phonons' mean energy is 66 meV, and so the Huang–Rhys factor is 19. That makes the band 0.68 eV wide at half its height in the cold, and 0.74 eV at 300 K. The two states' parabolas cross 0.02 eV up, which is the classical barrier to capture without light. Any error in HSE06's gap passes into these energies. This capture is at the level (+3/+2), 1.54 eV above the valence-band top and 1.35 eV below the conduction-band bottom. That isn't among the levels above, since the state at a charge of +3 misses being stable by 0.21 eV where it comes nearest. In that state, with one unpaired electron and 74% of the atoms' spin on two Ge and four O, it has 4 O at 1.76 to 1.91 Å, and one Ge atom has moved 1.3 Å away from it.", "No run was made at a negative charge, since the search stops where PBEsol shows no level of the defect's own for more electrons, so such a state isn't ruled out.", "These further numbers aren't settled. A state at a charge of +1 isn't counted, since some of the charge is in a band. If it is counted, then by HSE06's own states, at +4, +3, +2, +1 and 0, (+2/+1) lies 0.91 eV inside the conduction band. The energy of so spread an electron depends on the cell. At its one k-point, the perfect crystal's lowest empty level lies 1.04 eV above the conduction-band bottom, and the electron gains up to 0.12 eV by exchange with itself.", "A shallow level's depth isn't the hybrid's own, since the model takes its mass and permittivity from the study in r²SCAN. HSE06 often makes so wide a gap too narrow, by a few tenths of an eV or, in the widest, by over 2 eV, so levels may lie further from one edge or both than is given, and one just inside the true gap may be missed."]}, "run_times": {"this_property": ["Our DFT code, r²SCAN single point (12 atoms, 4×4×4 k-mesh): 4 s on 4 vCPUs (AMD EPYC).", "Our DFT code, HSE06 single point (12 atoms, 4×4×4 k-mesh): 16 s on 16 vCPUs (AMD EPYC).", "Our DFT code, r²SCAN single point with band energies (12 atoms, 5×5×5 k-mesh, bands at 4 k-points): 7 s on 4 vCPUs (AMD EPYC).", "Our DFT code, r²SCAN DFPT Γ-point phonons, permittivity and Born charges with their ground state (12 atoms, 108 k-points, further k-points of its own for the field's response): 29 s on 16 vCPUs (AMD EPYC).", "pydefect, finite-size charge corrections, 42 runs: 2 to 3 s each on 4 vCPUs, summing to 87 s.", "Its runs, timed or not, include those on the perfect crystal, and the semilocal search for the defect's structures."]}}